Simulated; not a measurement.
{"formula": "Li3N", "space_group": "P6/mmm", "property": "the elastic constants, and the bulk, shear and Young's moduli", "method": {"name": "small strains, starting from the crystal as relaxed in LDA", "program": "our DFT code", "run_in": "LDA", "as_run": ["Our DFT code strained the relaxed crystal, in LDA."], "in_general": "The cell is strained slightly along each independent direction, its atoms are relaxed, and the elastic constants are read from the stresses, in the ground state's own method and magnetic order. The moduli are Hill's means for a dense polycrystal at 0 K. They say how a perfect crystal gives at first, and nothing of when it yields or breaks. Our DFT code, VASP or ABINIT gives the forces and stresses, and our own scripts fit the constants to them. Outside our DFT code they also relax the atoms, and they correct VASP's stress for its cutoff."}, "notes": ["Our DFT code strained the relaxed crystal, in LDA."], "caution": "Some of these results are doubtful; see the notes after them.", "values": {"bulk_modulus_in_GPa": null, "shear_modulus_in_GPa": null, "Young's_modulus_in_GPa": null}, "structure": {"cell": {"a": 3.543, "c": 3.786}, "sites": [["Li", "1a", 0, 0, 0], ["Li", "2d", "1/3", "2/3", 0.5], ["N", "1b", 0, 0, 0.5]], "relaxed_in": "LDA", "starting_structure": "a measured one from the Crystallography Open Database"}, "notes_on_the_results": {"notes": ["Stiffness: no reliable result. Two cells with opposite strains lie on average 0.25 meV per atom lower than they would if their stress were linear in the strain, so the stresses give no reliable elastic constants. That happens where the atoms are about to shift off their places, and any strain of that kind tips them.", "A linear fit to the stresses all the same gives, in GPa, C₁₁ = 129, C₁₂ = 32.2, C₁₃ = 7.1, C₃₃ = 163, C₄₄ = 15.9 (atoms relaxed under strains of about 1%, x along a and y in the plane of a and b). Hill's mean of those gives a bulk modulus of 57.0 GPa and a shear modulus of 34.4 GPa. These numbers may be far off, and don't count as results."]}, "run_times": {"this_calculation": ["Our DFT code, LDA relaxation in a fixed cell for the elastic constants, 5 runs (4 atoms, 8×8×8 k-mesh): from 1 s (1 step) to 14 s (13 steps) on 4 vCPUs (Intel Xeon), summing to 29 s."]}}